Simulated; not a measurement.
{"formula": "In6WO12", "space_group": "R-3", "property": "point defect", "of": {"defect": "Nb on W's site"}, "method": {"name": "HSE06 supercell at one k-point, with the atoms relaxed from where r²SCAN left them after a search in PBEsol, and corrected for its size, with r²SCAN's changes of energy in a larger supercell of 152 atoms", "program": "VASP 6.6.1, with our DFT code for the band gap and the permittivities, and pydefect 0.10.1 for the correction", "known_error": "Only two deep acceptors' levels were checked, which were 0.06 and 0.13 eV deeper than measured; those tests had no larger supercell and no relaxation in the hybrid."}, "notes": ["Charges from +1 to −1 were calculated, in a supercell of 76 atoms whose images lie 9.5 Å apart. There, at one mean-value k-point, away from Γ, VASP relaxed twelve defect structures with PBEsol, and then, with r²SCAN, the best at each charge that the defect held. A relaxation stops, often at its first step in the second functional, once it is predicted to gain under 4 meV more in the first or 8 meV in the second, and that gain is counted. One that runs out of steps may have up to 50 meV left. The size correction (after Kumagai and Oba) uses a static permittivity of 18 to 45 by axis.", "Where Nb has a partly filled d or f shell, its levels are less sure, since its starting structures and spins come from semilocal functionals, and a hybrid too can misplace such a shell.", "This Nb has no valence electron left to give once the defect's charge is −1, so at +1 the further holes are on the host's atoms. Only the nearest neighbours are listed, so longer bonds may be left out.", "In such a compound of W, HSE06's gap may be too wide as well as too narrow, and the levels' depths err with it.", "The remaining notes are on the crystal's structure and ground state.", "The gap in r²SCAN is typically 20 to 30% too narrow, by our tests."], "caution": "Some of these results are doubtful; see the notes after them.", "structure": {"cell": {"a": 9.517, "c": 8.951}, "sites": [["In", "18f", 0.0331, 0.2492, 0.6442], ["W", "3a", 0, 0, 0], ["O", "18f", 0.0167, 0.1766, 0.8813], ["O", "18f", 0.0193, 0.2186, 0.3945]], "relaxed_in": "r²SCAN", "starting_structure": "a measured one from the Crystallography Open Database"}, "values": {"host_band_gap_eV": 3.76, "stable_charges": [1, -1], "transition_levels": [{"charges": "+1/-1", "above_valence_band_eV": 1.19, "below_conduction_band_eV": 2.56}]}, "ground_state": {"method": "r²SCAN", "program": "our DFT code", "energy_above_hull_meV_per_atom": 7, "magnetic_order": "none"}, "notes_on_the_results": {"notes": ["VASP then relaxed the perfect cell and three of the defect's structures in HSE06, on the same lattice. The perfect cell's atoms moved by up to 0.02 Å, which gained 0.05 eV, and the defect's structures were given the same moves beforehand. The valence-band top is the perfect cell's highest level, moved by r²SCAN's step from its k-point to the true top. The gap of 3.76 eV is HSE06's by our DFT code on r²SCAN's structure, plus the 0.06 eV by which relaxing widened it at the cell's k-point. These values leave out spin–orbit coupling, which hardly changes the ground state's gap.", "With r²SCAN, VASP also relaxed the states that are stable or nearly so in a larger supercell, of 152 atoms whose images lie 12.5 Å apart, and corrected them likewise. That changed their energies by +0.05 eV at +1, −0.01 eV at 0 and +0.05 eV at −1. HSE06 wasn't run in that cell, and its energies at those charges are given the same changes.", "As the Fermi level rises through the gap, the defect's charge goes from +1 to −1. (+1/−1) lies 1.19 eV above the valence-band top and 2.56 eV below the conduction-band bottom. It takes more than one electron at once (negative U), and there the charge 0 lies 0.36 eV higher.", "Counting from the valence-band top, the study from r²SCAN's energies, in HSE06's gap of 3.70 eV on r²SCAN's structure, has (+1/−1) at 1.10 eV.", "At a charge of −1, it has 6 O at 2.00 Å, where W had 6 O at 1.92 Å. At a charge of +1, it has 6 O at 1.88 to 2.10 Å, where W had 6 O at 1.92 Å, and lies 0.3 Å off the site, and 2 O atoms have moved 0.7 to 0.8 Å off their sites, and two O have formed a bond of 1.48 Å.", "The defect's own relaxation in HSE06 gained 0.03 eV at +1, 0.03 eV at 0 and 0.01 eV at −1.", "The following capture's numbers are only for information, and aren't settled, since one of its two states isn't counted as stable. At a charge of 0 the defect can capture an electron from the conduction-band bottom, which frees 2.92 eV. The atoms then move, by 3.5 amu^½ Å in mass-weighted distance, and give 1.37 eV to phonons, so the emission peaks at 1.55 eV. Of that relaxation, 0.36 eV is the correction for the cell's size, mostly for the ions' polarisation beyond it. The motion and its forces are only those within the cell. By the forces that set off that motion, the phonons' mean energy is 47 meV, and so the Huang–Rhys factor is 29. That makes the band 0.60 eV wide at half its height in the cold, and 0.71 eV at 300 K. The two states' parabolas cross 0.44 eV up, which is the classical barrier to capture without light. Any error in HSE06's gap passes into these energies. This capture is at the level (0/−1), 0.83 eV above the valence-band top and 2.92 eV below the conduction-band bottom. That isn't among the levels above, since the state at a charge of 0 misses being stable by 0.36 eV where it comes nearest. In that state, with one unpaired electron and 76% of the atoms' spin on one O, it has 6 O at 1.89 to 2.20 Å, where W had 6 O at 1.92 Å."]}, "run_times": {"this_property": ["Our DFT code, r²SCAN single point (19 atoms, 54 k-points): 5 s on 4 vCPUs (Intel Xeon 6975P-C).", "Our DFT code, HSE06 single point with band energies (19 atoms, 54 k-points, bands at 2 k-points): 58 s on 16 vCPUs (AMD EPYC).", "Our DFT code, r²SCAN single point with band energies (19 atoms, 100 k-points, bands at 4 k-points): 14 s on 4 vCPUs (Intel Xeon Platinum 8488C).", "Our DFT code, r²SCAN DFPT Γ-point phonons, permittivity and Born charges with their ground state (19 atoms, 81 k-points, further k-points of its own for the field's response): 52 s on 16 vCPUs (AMD EPYC).", "pydefect, finite-size charge corrections, 23 runs: 2 to 7 s each on 4 vCPUs, summing to 64 s.", "Its runs, timed or not, include those on the perfect crystal, and the semilocal search for the defect's structures."]}}